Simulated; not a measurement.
{"formula": "SiSe2", "space_group": "Ibam", "property": "point defect", "of": {"defect": "Al on Si's site"}, "method": {"name": "r²SCAN+rVV10 supercell at one k-point, searched from several starting structures in PBEsol, corrected for its size, and set against HSE06's band edges", "program": "VASP 6.6.1, with our DFT code for the band edges and the permittivity, and pydefect 0.10.1 for the correction", "known_error": "Twenty-four acceptors' levels were 0.26 eV from measured ones on average, and mostly too deep, and localised holes were up to 0.8 eV too deep; formation energies were 0.5 eV off for Schottky and Frenkel pairs, nearly all in halides, and a like calculation of neutral oxygen vacancies was 0.8 eV off."}, "notes": ["Charges from +1 to −1 were calculated, in a supercell of 48 atoms whose images lie 11.7 Å apart. There, at one mean-value k-point, away from Γ, VASP relaxed nine defect structures with PBEsol, and then, with r²SCAN+rVV10, the best at each charge that the defect held. A relaxation stops, often at its first step in the second functional, once it is predicted to gain under 4 meV more in the first or 8 meV in the second, and that gain is counted. One that runs out of steps may have up to 50 meV left. The size correction (after Kumagai and Oba) uses a static permittivity of 4.3 to 9.2 by axis.", "The remaining notes are on the crystal's structure and ground state.", "A real form can lie above another if it is made at high pressure or temperature. DFT can also misrank two forms, as r²SCAN puts rutile above anatase, and hcp Co above bcc.", "The gap in r²SCAN+rVV10 is typically 20 to 30% too narrow, by our tests."], "caution": "Some of these results are doubtful; see the notes after them.", "values": {"host_band_gap_eV": 2.62, "stable_charges": [0, -1], "further_charges_may_be_stable": true, "transition_levels": [{"charges": "0/-1", "above_valence_band_eV": null, "below_conduction_band_eV": null}], "formation_energy_with_fermi_level_at_valence_band_top_eV": {"+1": 1.37, "0": null, "-1": 1.52}, "formation_energy_with_fermi_level_in_mid_gap_eV": 0.21, "growth_for_these_energies": {"favours_the_defect": "most", "chemical_potentials_from_elements_at_0_K_eV": {"Al": -2.48, "Si": -1.47}, "in_equilibrium_with": ["elemental Se", "solid Al₂Se₃ from the Materials Project"]}, "unpaired_electrons": {"0": 1, "-1": 0}}, "structure": {"cell": {"a": 5.999, "b": 9.57, "c": 5.849}, "sites": [["Si", "4a", 0, 0, 0.25], ["Se", "8j", 0.2146, 0.1244, 0]], "relaxed_in": "r²SCAN+rVV10", "starting_structure": "a measured one from the Crystallography Open Database"}, "ground_state": {"method": "r²SCAN+rVV10", "program": "our DFT code", "energy_above_hull_meV_per_atom": 15, "magnetic_order": "none"}, "notes_on_the_results": {"notes": ["Aligned by the mean electrostatic potential, HSE06's valence-band top lies 0.34 eV below r²SCAN+rVV10's, and its conduction-band bottom 0.27 eV above r²SCAN+rVV10's, whose gap is 2.01 eV with the supercell's settings. Unless it is said below, a deep level stays put while those edges move, so its depth changes by that edge's shift.", "With r²SCAN+rVV10, VASP also ran the states that are stable or nearly so in a larger supercell, of 96 atoms whose images lie 15.1 Å apart, but at a charge of 0, a carrier that was held in the first cell didn't stay localised there. So they all keep the first cell's energies, of which that state's is less sure than usual.", "It isn't known whether the defect can turn positive.", "At a charge of −1, it has 4 Se at 2.39 Å and 2 Si at 2.90 Å, where Si had 4 Se at 2.28 Å and 2 Si at 2.92 Å. At a charge of 0 the defect has the localised hole. 28% of its orbital is on one Se, with 52% in all on five more Se, up to 6.7 Å away. The first Se's bond to Si, of 2.25 Å, lengthens by 0.03 Å, and its bond to Al, of 2.39 Å, lengthens by 0.02 Å.", "The following capture's numbers are only for information, and aren't settled, since the energy of one of its two charges isn't. At a charge of 0 the defect can capture an electron from the conduction-band bottom, which frees 1.75 eV. The atoms then move, by 2.3 amu^½ Å in mass-weighted distance, and give 0.12 eV to phonons, so the emission peaks at 1.63 eV. Of that relaxation, 0.06 eV is the correction for the cell's size, mostly for the ions' polarisation beyond it. The motion and its forces are only those within the cell. They relax too little within the cell for the phonons' energy to be told from noise, but by a classical estimate the band is 0.18 eV wide at half its height at 300 K. As it came, that energy is 38 meV, for a Huang–Rhys factor of 3.1, which is only for information. The two states' parabolas cross 5.6 eV up, which is the classical barrier to capture without light. Any error in HSE06's gap passes into these energies.", "At a charge of 0 the hole was trapped only in the first supercell, so it may be shallow, and that charge's energy and levels aren't settled.", "These numbers aren't settled, and are only for information. With the Fermi level at the valence-band top, the formation energy came out at 0.65 eV at a charge of 0. A localised carrier's energy is from an orbital of the distorted cell without it, and moves with its band edge from r²SCAN to HSE06. Counted from the valence-band top, the runs put the level (0/−1) at 0.87 eV.", "With the Fermi level less than 1.10 eV below the conduction-band bottom its energy is below zero, so it would form until it had pushed the Fermi level back.", "At a charge of +1, where it isn't stable, the last carriers may be the band's own, which only so small a cell holds near the defect. Only the nearest neighbours are listed, so longer bonds may be left out. HSE06 often makes so wide a gap too narrow, by a few tenths of an eV or, in the widest, by over 2 eV, so levels may lie further from one edge or both than is given, and one just inside the true gap may be missed. The edges' error also passes into the formation energies of charged states, and of those with a shallow or localised carrier.", "The remaining notes are on the crystal's structure and ground state.", "The crystal lies 15 meV per atom above another structure of this formula, one built by analogy with a form of SiS₂, in space group P2_1/c, whose strongest bonds, judged by their lengths, form layers."]}, "run_times": {"this_property": ["Our DFT code, r²SCAN single point, 2 runs (6 atoms): 4 s (72 k-points) and 8 s (245 k-points) on 4 vCPUs (Intel Xeon 6975P-C).", "Our DFT code, r²SCAN single point with band energies, 3 runs (6 atoms): from 4 s (5×5×5 k-mesh, bands at 4 k-points) to 15 s (72 k-points, bands at 78 k-points) on 4 vCPUs, summing to 25 s.", "Our DFT code, HSE06 single point with band energies (6 atoms, 4×4×4 k-mesh, bands at 2 k-points): 30 s on 16 vCPUs (Intel Xeon).", "Our DFT code, r²SCAN DFPT Γ-point phonons, permittivity and Born charges with their ground state (6 atoms, 5×5×5 k-mesh, further k-points of its own for the field's response): 60 s on 4 vCPUs (Intel Xeon Platinum 8488C).", "pydefect, finite-size charge corrections, 18 runs: 2 to 3 s each on 4 vCPUs, summing to 39 s.", "Its runs, timed or not, include those on the perfect crystal, and any on an element, but not those behind its hull of competing phases."]}}